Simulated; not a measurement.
{"formula": "HgSe", "space_group": "F-43m", "property": "the thermal expansion, the Grüneisen parameter, and the volume and bulk modulus when warm", "method": {"name": "quasi-harmonic phonons, starting from the crystal as relaxed in r²SCAN+rVV10", "program": "The DFT code; the learned potential PET-OMAD; the learned potential PET-MAD; the learned potential PET-OMat", "settings": {"functional": "PBEsol", "axes": false}, "run_in": "PBEsol", "in_general": "Phonons at a few wavevectors are calculated with the crystal pulled and pushed, after relaxing it in the chosen functional. Grüneisen's relation gives the expansion, at the volume of 0 K. Further anharmonicity and magnetic disorder are left out. For 50 simple crystals at 300 K, PBEsol and r²SCAN were typically 5–10% off measurement, and one time in ten a quarter off (Adachi, 2009; Corruccini and Gniewek, 1961; others). The DFT code gives the forces and stresses. Our own scripts take the compliance and the phonons by finite differences, and sum over the modes. Learned potentials, on structures that they relaxed, usually guide the choice of wavevectors and swelling."}, "structure": {"cell": {"a": 6.144}, "sites": [["Hg", "4a", 0, 0, 0], ["Se", "4c", 0.25, 0.25, 0.25]], "relaxed_in": "r²SCAN+rVV10", "starting_structure": "a measured one from the Crystallography Open Database"}, "values": {"mean_linear_thermal_expansion_at_300_K_by_PBEsol_in_10⁻⁶/K": null, "mean_linear_thermal_expansion_from_300_to_1000_K_by_PBEsol_in_10⁻⁶/K": null, "mean_Grüneisen_parameter_at_300_K_by_PBEsol": null, "thermal_pressure_coefficient_at_300_K_by_PBEsol_in_MPa/K": null, "Reuss_bulk_modulus_at_300_K_by_PBEsol_in_GPa": null, "heat_capacity_at_constant_pressure_at_300_K_by_PBEsol_in_J/(K·mol_of_atoms)": null, "volume_at_300_K_with_vibrations_by_PBEsol_in_Å³_per_atom": null, "mean_linear_thermal_expansion_at_300_K_in_the_full_quasi-harmonic_approximation_by_PBEsol_in_10⁻⁶/K": null, "share_of_the_positive_part_of_the_expansion_at_300_K_that_modes_with_a_negative_Grüneisen_parameter_cancel_by_PBEsol_in_%": null}, "notes_on_the_results": {"notes": ["Thermal expansion, quasi-harmonic to first order, in the DFT code with PBEsol, after relaxing the crystal again in that method, to 28.83 Å³ per atom. The expansion isn't settled, since some modes change so steeply with strain that the approximation fails by 300 K, as it does near a soft mode or in a very anharmonic crystal. The mode most at fault lies at 21 cm⁻¹, with 86% of its kinetic energy on Hg, and has a Grüneisen parameter of −6.0. Taken at face value it gives a mean linear coefficient of 2.0 × 10⁻⁶/K. The numbers that follow may be far off, and aren't counted as results. The phonons are frozen waves at 6 special wavevectors, in supercells of up to 12 atoms, with the crystal pulled and pushed by up to 0.8%. The wavevectors were chosen by the learned potentials PET-OMAD and PET-MAD, which give −4.7 and 2.3 × 10⁻⁶/K for the mean coefficient, on structures that the potentials relaxed and DFT didn't.", "At 300 K the mean linear coefficient is 2.0 × 10⁻⁶/K. The mean coefficient is −0.8 at 100 K, 1.5 at 200 K, 2.2 at 400 K, 2.3 at 500 K, 2.3 at 700 K, 2.4 at 1000 K and 2.4 at 1300 K, and averages 2.3 from 300 to 1000 K. The modes and the stiffness are kept as at 0 K, so a real crystal's coefficient usually rises further when hot.", "At 300 K the coefficient is the mean Grüneisen parameter, 0.22, times the heat capacity, 1.40 J/(K cm³), over three times the bulk modulus, 51.0 GPa by Reuss's bound, all at the volume that zero-point motion gives at 0 K. The first two multiply to the thermal pressure coefficient, by which the pressure rises at fixed volume: 0.30 MPa/K. The full quasi-harmonic approximation, which lets the crystal soften as it swells and here, as a simplification, takes each frequency as a straight line in the strain, gives 2.0 × 10⁻⁶/K, which is no surer.", "The lower half of the modes, at 43 cm⁻¹ on average and with 87% of their kinetic energy on Hg, have a Grüneisen parameter of −1.40, and add −6.5 × 10⁻⁶/K to the mean coefficient. For the upper half (159 cm⁻¹, 87% on Se) those are 1.90 and 8.5. Each parameter may be off by 0.4 or more.", "Modes with a negative Grüneisen parameter, which stiffen as the crystal swells, take 8.5 × 10⁻⁶/K from the mean coefficient, which is 81% of what the rest adds. They lie at 24 cm⁻¹ on average, with 85% of their kinetic energy on Hg.", "Zero-point motion changes the static crystal's volume by +0.29%, and warming to 300 K by a further −0.04%, which makes 28.91 Å³ per atom. That takes the bulk modulus from the static crystal's 51.6 GPa to 51.1. The heat capacity at 300 K is 24.3 J/(K·mol of atoms) at constant volume, and 24.3 at constant pressure.", "The calculated modes' frequencies follow, in cm⁻¹ at the volume of 0 K, with each one's Grüneisen parameter under an even pressure in brackets. At q = (1/6, 1/6, 1/6), which stands for 7.4% of the zone: 2 × 16 (−1.93), 47 (1.17), 2 × 131 (2.33), 161 (1.64). At L, which stands for 3.7% of the zone: 2 × 21 (−4.17), 85 (0.95), 2 × 146 (2.15), 175 (1.69). At q = (1/2, 1/6, 1/6), which stands for 22.2% of the zone: 24 (−2.72), 27 (−1.25), 71 (1.33), 148 (2.12), 149 (2.04), 167 (1.64). At q = (1/2, 1/2, 1/6), which stands for 22.2% of the zone: 22 (−3.25), 30 (−1.26), 80 (1.21), 148 (2.13), 156 (1.89), 174 (1.71). At q = (5/6, 1/6, 1/6), which stands for 22.2% of the zone: 21 (−6.06), 26 (−2.83), 90 (1.40), 161 (1.73), 161 (1.98), 172 (1.79). At q = (5/6, 1/2, 1/6), which stands for 22.2% of the zone: 24 (−2.98), 31 (−1.60), 87 (1.40), 157 (1.81), 163 (1.88), 176 (1.78). Here q is in the reciprocal axes of the conventional cell.", "In DFT the crystal is stable at the wavevectors that were calculated, near the volume that zero-point motion gives it, and hasn't been tested elsewhere. The electrons are smeared by 0.25 eV, which can hide an instability that comes from states near the Fermi level. The crystal is stable throughout the zone in the learned potentials PET-OMAD, PET-MAD and PET-OMat, on structures that the potentials relaxed and DFT didn't. Left out are defects, melting and other changes of phase, and any anharmonicity beyond the modes' shift with strain."]}, "run_times": {"this_calculation": ["PBEsol single point, 45 runs: from 1 s (2 atoms, 6×6×6 k-mesh) to 45 s (12 atoms, 96 k-points) on 4 vCPUs (Intel Xeon), summing to 24 min.", "PBEsol relaxation, 2 runs (2 atoms): 7 s (15×15×15 k-mesh, 2 steps) and 9 s (12×12×12 k-mesh, 4 steps) on 4 vCPUs (Intel Xeon).", "The learned potential PET-OMAD, relaxation, and quasi-harmonic phonons in supercells (2-atom unit cell): 21 s on 4 vCPUs (AMD EPYC).", "The learned potential PET-MAD, relaxation, and quasi-harmonic phonons in supercells (2-atom unit cell): 31 s on 4 vCPUs (AMD EPYC).", "The learned potential PET-OMat, relaxation, and quasi-harmonic phonons in supercells (2-atom unit cell): 22 s on 4 vCPUs (AMD EPYC).", "Together these used 1.7 vCPU-hours."]}}